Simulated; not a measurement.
{"title": "Diffusion of Zn through MoSi₂, by Si vacancies", "series": ["Guests in MoSi₂, on the Si site", "Zn in silicides, on a non-metal's site"], "method": "Plane-wave PAW DFT in our DFT code, in a neutral periodic cell of the ideal crystal, of fixed size, at 0 K, with no zero-point energy or spin–orbit coupling. The learned potential PET-OMat-S 1.0 proposed starting structures, and gives none of the values. r²SCAN relaxed them with quicker settings: a 2×2×2 k-mesh, a smearing of 0.2 eV, coarser grids, larger cores for a host's late metals, and plane waves that fade out around 390 eV. r²SCAN's energies are single points at those structures, on a 5×5×5 mesh (interpolated from a coarser one) with that cutoff at 450 eV and a search for lower electronic and magnetic states, and are extrapolated from a smearing of 0.1 eV to none. PBEsol, RPBE and optB86b-vdW gave single points on the coarse mesh, with spin only where r²SCAN has moments and with those structures stretched to each one's own lattice, and take r²SCAN's correction for the mesh.", "search": "The potential found 18 forms and tried 50 paths between them. r²SCAN then made 10 relaxations, screened the saddles that could matter by single points, and made 4 climbing-image elastic bands, from bent starts. No saddle's vibrations were calculated. The search allows one vacancy, within 4.7 Å of the guest, and at most one host atom on a wrong site, so it leaves out clusters of vacancies. This is diffusion through the perfect lattice, while in a real film grain boundaries are often much faster.", "definitions": "The migration barrier is the highest saddle of the lowest path found on which the guest can travel without end, over the defect's lowest form. The pair has to travel as a whole, so the vacancy must also get round the guest, or leave it and come back. A binding energy is positive where the two attract. The activation energies are the highest saddle over the lone guest on its site, with and without the cost of making the vacancy, and hold at low temperature while few guests are paired. But where a vacancy costs less than the binding energy, most guests on these sites are paired in equilibrium, so the one with equilibrium vacancies counts from the pair, and equals the migration barrier. Clusters aren't allowed for. A guest that prefers another sort of site has to pay that difference too. A removed host atom goes to a reservoir at either of two limits. Each is where the host meets that pure element (body-centred cubic Mo; diamond-cubic Si) or, if that comes first, where the other element's vacancies cost nothing. Each method has its own limits, which are named as in r²SCAN. These are outer bounds, which ignore antisites, the host's other compounds and any that the guest would form. A relaxation volume is by how much the defect would swell the crystal at a fixed shape (which the bulk modulus also assumes), and directions are on the conventional cell's three axes.", "known_errors": "Against measurements, the main method's activation energies with equilibrium vacancies, taken at a pure element's chemical potential or midway between the two and not at these records' narrower limits, were 51% off on average (2.25 eV, and at worst 101% too high, for Mo in MoSi₂) for 10 cases in TiC, ZrC, NbC, NiAl, MoSi₂, TiSi₂, CoSi₂ and TiN, and 9 were too high. That misses our mark for the values. The other functionals erred alike. The cell's size and the search's limits explain a part. The rest, which wasn't tested, is probably that real samples are off stoichiometry, and diffuse by clusters of defects or along boundaries. So diffusion in a real film may be many decades faster. The barrier wasn't checked apart from the other terms. In tests, a final mesh 1.6 times as dense moved 9 barriers by 0.01 eV on average (0.4% of their size, and 0.03 eV at most), and 21 vacancies' formation energies by 0.03 eV on average (1.4% of their size, and 0.13 eV at most). Cells of twice the size moved 14 barriers by 0.09 eV on average (3.0% of their size, and 0.39 eV at most), and 12 vacancies' formation energies by 0.07 eV on average (2.3% of their size, and 0.29 eV at most). VASP in our DFT code's place moved 7 barriers by 0.01 eV on average (0.3% of their size, and 0.02 eV at most), and 4 vacancies' formation energies by 0.01 eV on average (0.3% of their size, and 0.02 eV at most). The search can miss a lower path or form. Of 53 routes that a test searched again, twice as hard and with other potentials, 4 ended with a saddle or a resting form over 0.1 eV lower, and 2 with one that much higher, by up to 23% of the barrier. Binding energies are less sure in proportion. The denser mesh moved 7 of them by 0.03 eV on average (9% of their size, and 0.06 eV at most), and the larger cells moved 10 by 0.04 eV (10%, and 0.14 eV at most).", "doubts": ["Some of these results are doubtful; see the notes after them."], "host": {"name": "MoSi₂", "structure": "tetragonal MoSi₂ type", "space_group": "I4/mmm (139)", "r²SCAN lattice constants, Å": [3.202, 3.202, 7.819], "r²SCAN bulk modulus, GPa": 219, "supercell": "192 sites, at least 15.01 Å from their images", "formation energy, eV per atom": {"r²SCAN": -0.47, "PBEsol": -0.6, "RPBE": -0.46, "optB86b-vdW": -0.46}, "r²SCAN mean Bader charges, e": {"Mo": 0.15, "Si": -0.08}, "r²SCAN chemical potentials, in eV from the pure elements'": {"Mo-rich": {"Si": -0.71}, "Si-rich": {"Mo": -1.41}}}, "values": {"migration barrier, eV": {"r²SCAN": 0.49, "PBEsol": 0.49, "RPBE": 0.48, "optB86b-vdW": 0.43}, "binding energy of the lowest pair, eV": {"r²SCAN": -0.5, "PBEsol": -0.4, "RPBE": -0.36, "optB86b-vdW": -0.4}, "activation energy at a fixed concentration of vacancies, eV": {"r²SCAN": 0.99, "PBEsol": 0.89, "RPBE": 0.84, "optB86b-vdW": 0.83}, "r²SCAN binding energy of a pair 4.53 Å apart, eV": -0.53, "the path's highest hop that moves the guest": {"in which": "the guest moves 2.24 Å", "its top over the lowest pair, eV": {"r²SCAN": 0.36, "PBEsol": 0.37, "RPBE": 0.33, "optB86b-vdW": 0.34}}, "directions": "That barrier is for travel within the (0 0 1) plane or any equivalent. A vacancy that goes further than 4.7 Å from the guest wasn't tried, and might open more directions at that barrier.", "migration barrier in all three dimensions (an upper bound), eV": {"r²SCAN": 1.44, "PBEsol": 1.32, "RPBE": 1.27, "optB86b-vdW": 1.19}, "agreement": "r²SCAN, PBEsol, RPBE and optB86b-vdW put the migration barrier from 0.43 to 0.49 eV, a spread of 12% of r²SCAN's value."}, "rates": {"about": "Each is log₁₀ of a rate in s⁻¹, as ν exp(−E/kT) with that functional's energy. ν is 4.1 THz, the frequency in a sine-shaped well of the limiting hop's r²SCAN height, length and mass. That leaves out the entropy and the number of equivalent hops, which can add two or more decades, and an error of 0.1 eV is 0.75 decades at 400 °C.", "one pair's passages over the highest saddle": {"100 °C": {"r²SCAN": 6.0, "PBEsol": 6.0, "RPBE": 6.1, "optB86b-vdW": 6.8}, "400 °C": {"r²SCAN": 8.9, "PBEsol": 9.0, "RPBE": 9.0, "optB86b-vdW": 9.4}, "800 °C": {"r²SCAN": 10.3, "PBEsol": 10.3, "RPBE": 10.4, "optB86b-vdW": 10.6}}}, "the lowest form, in r²SCAN": {"form": "The guest is on a site of Si, 0.19 Å from its centre. Empty site: Si (2.4 Å from the guest).", "guest's nearest atoms' distances, Å": {"Si": [2.52, 2.52, 2.63, 2.68, 2.94, 2.94, 3.27, 3.27], "Mo": [2.64, 2.65, 2.72, 2.72, 2.85]}, "guest's Bader charge, e": 0.16, "guest's Bader volume, Å³": 12.0, "guest's moment, μB": 0.0, "relaxation volume, Å³": 0.4, "atoms around the guest (x y z from it, Å)": "Si -1.45 -1.64 1.25; Si 1.64 1.45 1.25; Si 0.11 -0.11 -2.63; Mo -1.53 1.53 -1.52; Mo 0.17 -0.17 2.64; Si 1.68 -1.68 1.23; Mo -1.52 -1.76 -1.42; Mo 1.76 1.52 -1.42; Mo 1.75 -1.75 -1.41; Si 0.00 2.94 -0.05; Si -2.94 0.00 -0.06; Si 0.11 -3.27 -0.09; Si 3.27 -0.11 -0.09"}, "the highest saddle, in r²SCAN": {"on a hop in which": "an atom of Si moves 2.27 Å", "that atom's nearest atoms' distances, Å": {"Mo": [2.37, 2.4, 2.99], "Zn": [2.43], "Si": [2.5, 2.76]}, "guest's nearest atoms' distances, Å": {"Si": [2.43, 2.53, 2.56, 2.57, 2.67, 3.11, 3.13], "Mo": [2.66, 2.67, 2.67, 2.71, 2.72]}, "guest's Bader charge, e": 0.07, "guest's Bader volume, Å³": 11.3, "guest's moment, μB": 0.0, "relaxation volume, Å³": 1.9, "atoms around the guest (x y z from it, Å)": "Si -2.18 -0.76 0.75; Si 1.49 -1.57 1.32; Si -0.05 0.01 -2.56; Si 1.54 1.59 1.31; Mo 1.61 -1.63 -1.35; Si -1.66 1.62 1.31; Mo 1.61 1.65 -1.34; Mo -0.03 0.03 2.67; Mo -1.65 1.67 -1.35; Mo -1.64 -1.66 -1.41; Si -0.08 -3.11 0.00; Si 3.13 0.00 -0.02; Si -0.04 3.18 -0.02"}, "path": {"about": "Energies here are r²SCAN's with the quicker settings, over form A, which is the lowest with the final ones. These hops can be repeated without end, and each round advances the guest by 1.6 Å along [1 0 0] on average.", "forms": {"A": {"energy, eV": 0.0, "form": "The guest is on a site of Si, 0.19 Å from its centre. Empty site: Si (2.4 Å from the guest)."}, "B": {"energy, eV": 0.22, "form": "The guest is on a site of Si, 0.06 Å from its centre. Empty site: Si (3.1 Å from the guest)."}}, "hops": [{"from": "A", "to": "B", "in which": "an atom of Si moves 2.27 Å", "top, eV": 0.5}, {"from": "B", "to": "A", "in which": "an atom of Si moves 2.27 Å", "top, eV": 0.5}, {"from": "A", "to": "A", "in which": "the guest moves 2.24 Å", "top, eV": 0.37}]}, "notes_on_the_results": {"doubts": ["In r²SCAN the guest and a vacancy on the Si sites still repel by 0.53 eV when 4.53 Å apart. If that comes from the cell's size, that site's solution, binding and activation energies are off by up to as much."]}, "run_times": ["r²SCAN relaxation of the perfect supercell, in our DFT code (192 atoms): 129 s on 16 vCPUs (AMD EPYC).", "r²SCAN single points at the full cutoff, on the fine mesh with a search for lower electronic states, and on the coarse mesh, in our DFT code, 9 runs (191 to 192 atoms): 674 to 3,863 s each on 32 vCPUs (AMD EPYC, Intel Xeon).", "single points in PBEsol, RPBE, optB86b-vdW, in our DFT code, 4 runs (191 to 192 atoms): 216 to 5,604 s each on 8 vCPUs (AMD EPYC, Intel Xeon).", "relaxations of a reference crystal or molecule in each functional, in our DFT code, 8 runs (1 to 8 atoms): 5 to 59 s each on 8 vCPUs (AMD EPYC).", "a search for forms and paths with the learned potential PET-OMat-S 1.0, which only proposes structures (191 atoms): 667 s on 8 vCPUs (Intel Xeon).", "a stretch of the search for the lowest path, which is many r²SCAN relaxations and elastic bands, in our DFT code (191 atoms): 2,365 s on 16 vCPUs (AMD EPYC).", "a search for single sites' forms with the learned potential PET-OMat-S 1.0, which only proposes structures, 2 runs (191 to 192 atoms): 46 to 585 s each on 4 vCPUs (AMD EPYC).", "r²SCAN relaxations of one site, in our DFT code, 2 runs (191 to 192 atoms): 120 to 144 s each on 8 vCPUs (AMD EPYC)."]}